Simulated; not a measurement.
{"formula": "SrTi4N6", "space_group": "Cmcm", "property": "spin–orbit splittings at the band edges", "method": {"name": "r²SCAN with spin–orbit coupling", "program": "dft", "known_error": "In our tests on 11 semiconductors with no atom heavier than tellurium, r²SCAN's split-off energies were typically 5% under the measured ones (in Carrier and Wei, arXiv:cond-mat/0403409), while its gaps are usually too narrow, and its spin splittings have had only one test against measurement (Sakano et al., arXiv:1205.3005)."}, "notes": ["The bands, and so the gap, were made self-consistent with spin–orbit coupling, with no atom moved.", "The crystal has an inversion, which with time reversal keeps every level twofold, so no band's spins are split.", "Coordinates of k are in the reciprocal axes of the conventional cell."], "structure": {"cell": {"a": 3.023, "b": 10.049, "c": 15.934}, "sites": [["Sr", "4c", 0, 0.1508, 0.25], ["Ti", "8f", 0, 0.104, 0.6354], ["Ti", "8f", 0, 0.3705, 0.5479], ["N", "4a", 0, 0, 0], ["N", "4c", 0, 0.8481, 0.25], ["N", "8f", 0, 0.262, 0.0815], ["N", "8f", 0, 0.4746, 0.6462]], "relaxed_in": "r²SCAN", "starting_structure": "a calculated one from the Alexandria database"}, "values": {"r²SCAN_gap_without_the_coupling_eV": 0.66, "r²SCAN_gap_with_the_coupling_eV": 0.66, "valence_top_at": "near k = (0.2, 0.01, 0)", "conduction_bottom_at": "zone-boundary point k = (0, 1, 0)", "valence_spin_splitting_meV": 0, "valence_spin_splitting_coefficient_α_eV_Å": 0, "conduction_spin_splitting_meV": 0, "conduction_spin_splitting_coefficient_α_eV_Å": 0}, "ground_state": {"method": "r²SCAN", "program": "dft", "energy_above_hull_meV_per_atom": 59, "magnetic_order": "none"}, "notes_on_the_results": {"notes": ["Without the coupling, neither edge is a threefold level that lies clear of the other bands, so no split-off energy is given.", "The remaining notes are on the crystal's structure and ground state.", "At its size, the gap in r²SCAN is typically 20 to 40% too narrow, by our tests, and can be under half the real one."]}, "run_times": {"this_property": ["r²SCAN+SOC single point with band energies (22 atoms, 96 k-points, with a search for the band edges over many further k-points): 42 s on 16 vCPUs (AMD EPYC)."]}}